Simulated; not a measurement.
{"formula": "Nb4Cu3", "space_group": "P6/mmm", "property": "relaxed structure and formation energy", "method": {"name": "r²SCAN", "program": "dft", "known_error": "On alloys and other crystals with few anions or none in our tests, it missed measured formation enthalpies by 0.05 eV per atom and volumes by 1.5% on average. Its competing phases and elements may have used any of our builds. Put on one zero, their energies agreed within 0.13 meV per atom in nine of ten, but about one magnetic run in fifty ended in another state."}, "notes": ["A learned potential took the relaxation's first steps, and DFT finished it. No distortion of lower symmetry was looked for, except any that an order of spins or orbitals brings, so the crystal may be unstable against one.", "The hull is built from a list of measured and predicted phases of these elements, in the same method. Most of those were relaxed by a learned potential and then loosely by DFT, which in a few left the potential's cell as it was.", "In our tests the cohesive energies of 22 transition metals missed by 0.4 eV per atom on average, and a compound carries its elements' errors in proportion.", "The states at the Fermi level are averaged over about 0.1 eV.", "A label such as Nb1 counts that element's sites, in the structure's order.", "The formation energy is relative to bcc Nb and fcc Cu.", "Our list of phases has no other structure of this formula, so none was compared."], "values": {"formation_energy_eV_per_atom": 0.015, "energy_above_hull_meV_per_atom": 28, "cohesive_energy_eV_per_atom": 5.33, "band_gap_eV": 0.0, "states_at_fermi_level_per_eV_per_atom": 0.83, "unenhanced_sommerfeld_coefficient_mJ_per_K2_per_mol_of_atoms": 1.96, "density_g_per_cm3": 8.78, "volume_Å3_per_atom": 15.19, "magnetic_order": "none", "dimensions_of_bonding": 3, "is_polar": false, "nearest_neighbours_Å": {"Nb–Nb": 2.41, "Cu–Cu": 2.47}, "neighbours": {"Nb1": "9 Nb (3 at 2.85 and 6 at 3.10 Å) and 6 Cu at 2.89 Å", "Nb2": "8 Nb (1 at 2.41, 1 at 2.62 and 6 at 3.10 Å) and 6 Cu at 2.80 Å", "Cu": "4 Cu at 2.47 Å and 8 Nb (4 at 2.80 and 4 at 2.89 Å) [icosahedron]"}, "lowest_mixture_of_other_formulas": [{"formula": "NbCu2", "space_group": "P6/mmm", "share_of_atoms": 0.643, "formation_energy_eV_per_atom": -0.02, "structure_is_by_analogy": true}, {"formula": "Nb", "share_of_atoms": 0.357}], "energy_above_that_mixture_meV_per_atom": 28}, "structure": {"cell": {"a": 4.942, "c": 5.027}, "sites": [["Nb", "2c", "1/3", "2/3", 0], ["Nb", "2e", 0, 0, 0.2398], ["Cu", "3g", 0.5, 0, 0.5]], "relaxed_in": "r²SCAN", "before_relaxation": {"source": "a calculated one from the Open Quantum Materials Database", "space_group": "P6/mmm", "cell": {"a": 4.972, "c": 5.082}, "sites": [["Nb", "2c", "1/3", "2/3", 0], ["Nb", "2e", 0, 0, 0.2411], ["Cu", "3g", 0.5, 0, 0.5]]}}, "notes_on_the_results": {"notes": ["The relaxed crystal is itself among the listed phases, one from OQMD.", "No lower state came from starting with parallel or opposed spins."]}, "run_times": {"relaxation_and_ground_state": ["The learned potential PET-MAD, first guess at the structure, which DFT may not use (7 atoms): 16 s on 4 vCPUs (AMD EPYC).", "r²SCAN single point, 17 runs: from 7 s (7 atoms, 7×7×7 k-mesh, light settings) to 39 s (14 atoms, 196 k-points, spin-polarised, light settings) on 4 vCPUs (Intel Xeon), summing to 5.6 min.", "r²SCAN single point, 2 runs (14 atoms, spin-polarised, light settings): 8 s (168 k-points) and 15 s (192 k-points) on 16 vCPUs.", "r²SCAN relaxation (7 atoms, 8×8×8 k-mesh, 7 steps): 23 s on 4 vCPUs (Intel Xeon).", "r²SCAN single point with band energies (7 atoms, 8×8×8 k-mesh, bands at 171 k-points): 26 s on 4 vCPUs (Intel Xeon).", "Together these used 33 vCPU-minutes."]}}